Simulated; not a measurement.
{"formula": "LuNb6Cl18", "space_group": "R-3", "property": "electronic permittivity and Born charges", "method": {"name": "HSE06 perturbation theory, with the ions held, on the structure from r²SCAN+rVV10, in its magnetic order", "program": "dft", "known_error": "In our tests of HSE06 on 15 magnetic insulators, beside four in which it gave no value or didn't finish, the electronic permittivity was typically 6% from the measured one, and no crystal's mean error was much over 10%, except in two compounds of Eu, whose values were 20 and 51% too high."}, "notes": ["The indices and the reflectance, at normal incidence, hold well below the gap and above the vibrations, and the polarisability is by Clausius and Mossotti's relation. A single permittivity is a mean over directions, and the single index and the reflectance follow from the mean electronic permittivity. The principal indices are listed lowest first, and the birefringence is their spread.", "Tensors have x along a and y in the plane of a and b, and a Born tensor is that of the atom at its site's listed position, with a row for each direction of the field. An element's sites are numbered in the structure's order.", "The structure's stability wasn't tested in HSE06.", "The remaining notes are on the crystal's structure and ground state.", "r²SCAN+rVV10 can choose the wrong magnetic order, or give one to a crystal that really has none."], "caution": "Some of these results are doubtful; see the notes after them.", "structure": {"cell": {"a": 9.215, "c": 25.175}, "sites": [["Lu", "3a", 0, 0, 0], ["Nb", "18f", 0.0421, 0.202, 0.5479], ["Cl", "18f", 0.0338, 0.2452, 0.9411], ["Cl", "18f", 0.0484, 0.2341, 0.3892], ["Cl", "18f", 0.0533, 0.2462, 0.1674]], "relaxed_in": "r²SCAN+rVV10", "starting_structure": "a calculated one from the Materials Project"}, "values": {"electronic_permittivity": 4.26, "refractive_index": 2.06, "principal_refractive_indices": [2.051, 2.069, 2.069], "birefringence": 0.017, "reflectance_below_the_gap": 0.12, "electronic_polarisability_Å3_per_formula_unit": 76.7, "electronic_permittivity_tensor": [[4.28, 0, 0], [0, 4.28, 0], [0, 0, 4.21]], "born_charges_e": [{"site": "Lu", "mean": 4.61, "tensor": [[4.28, -1.24, 0], [1.24, 4.28, 0], [0, 0, 5.27]]}, {"site": "Nb", "mean": 2.11, "tensor": [[1.63, -0.23, -0.22], [-0.33, 2.67, 0.79], [-0.19, 0.82, 2.02]]}, {"site": "Cl1", "mean": -1.44, "tensor": [[-1.72, 0.78, -1.09], [0.45, -1.04, 0.62], [-0.97, 0.76, -1.57]]}, {"site": "Cl2", "mean": -0.69, "tensor": [[-0.35, 0.13, -0.22], [0.1, -0.67, 0.65], [-0.15, 0.6, -1.06]]}, {"site": "Cl3", "mean": -0.75, "tensor": [[-0.3, -0.28, 0.09], [-0.23, -1.66, 0.07], [0.06, -0.04, -0.27]]}]}, "ground_state": {"method": "r²SCAN+rVV10", "program": "dft", "energy_above_hull_meV_per_atom": 0, "magnetic_order": "ferromagnetic", "kind_of_order_is_decided_in_this_method": false}, "notes_on_the_results": {"notes": ["Where the gap without exact exchange is narrow or closed, as it is here, HSE06's electronic permittivity can be far off.", "The remaining notes are on the crystal's structure and ground state.", "In r²SCAN+rVV10, a gap as narrow as this crystal's is often half the real one, or less."]}, "run_times": {"this_property": ["HSE06 single point (25 atoms, 16 k-points, spin-polarised): 76 s on 16 vCPUs (Intel Xeon).", "HSE06 DFPT permittivity and Born charges with their ground state (25 atoms, 16 k-points, further k-points of its own for the field's response, spin-polarised): 16 min on 32 vCPUs (Intel Xeon).", "Together these used 9.0 vCPU-hours."]}}